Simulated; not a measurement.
{"formula": "BaSr2F6", "space_group": "I4/mmm", "property": "elastic stiffness", "method": {"name": "r²SCAN, from the stresses under strains of about 1% with the atoms relaxed, at 0 K", "program": "dft", "known_error": "In our tests of r²SCAN on semiconductors and insulators without moments, the bulk modulus was typically 6% from the measured one (167 crystals), and the shear modulus 4%, mostly too high (57)."}, "notes": ["The constants are the independent ones, in Voigt's notation, with x along a and y in the plane of a and b.", "The first three moduli are a polycrystal's, as Hill's means of Reuss's and Voigt's bounds, and they give the sound speeds and the Debye temperature. The hydrostatic bulk modulus is a single crystal's, in the limit of zero pressure. The minimum conductivity is Cahill's estimate of what vibrations alone would carry in the same solid fully disordered, at high temperature, and isn't the crystal's.", "An elastically stable crystal can still have unstable vibrations.", "The remaining notes are on the crystal's structure and ground state.", "The gap of a halide in r²SCAN is typically 25 to 35% too narrow, by our tests."], "structure": {"cell": {"a": 4.177, "c": 17.895}, "sites": [["Ba", "2a", 0, 0, 0], ["Sr", "4e", 0, 0, 0.3295], ["F", "4d", 0, 0.5, 0.25], ["F", "8g", 0, 0.5, 0.0904]], "relaxed_in": "r²SCAN", "starting_structure": "a calculated one from the Alexandria database"}, "values": {"bulk_modulus_GPa": 69.1, "shear_modulus_GPa": 31.4, "young_modulus_GPa": 81.7, "poisson_ratio": 0.3, "elastically_stable": true, "elastic_constants_GPa": {"C11": 108, "C12": 49.8, "C13": 47.1, "C33": 119, "C44": 29.9, "C66": 33.9}, "density_g_per_cm3": 4.54, "hydrostatic_bulk_modulus_GPa": 69.1, "bulk_modulus_bounds_GPa": [69.1, 69.1], "shear_modulus_bounds_GPa": [31.3, 31.4], "universal_anisotropy_index": 0.02, "bulk_over_shear_modulus": 2.2, "young_moduli_along_x_y_z_GPa": [78.2, 78.2, 90.8], "linear_compressibilities_along_x_y_z_per_TPa": [5.03, 5.03, 4.42], "longitudinal_sound_speed_km_per_s": 4.94, "transverse_sound_speed_km_per_s": 2.63, "mean_sound_speed_km_per_s": 2.94, "debye_temperature_K": 338, "minimum_lattice_thermal_conductivity_W_per_m_K": 0.85}, "ground_state": {"method": "r²SCAN", "program": "dft", "energy_above_hull_meV_per_atom": 14, "magnetic_order": "none"}, "run_times": {"this_property": ["r²SCAN relaxation in a fixed cell for the elastic constants, 2 runs (9 atoms, 147 k-points, 4 steps): 10 to 11 s each on 16 vCPUs (AMD EPYC).", "r²SCAN relaxation in a fixed cell for the elastic constants, 2 runs (9 atoms, 147 k-points): 14 s (2 steps) and 17 s (3 steps) on 4 vCPUs (AMD EPYC).", "Together these used 7.7 vCPU-minutes."]}}